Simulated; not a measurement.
{"formula": "Ca2AlSbO6", "space_group": "P2_1/c", "property": "lattice thermal conductivity", "of": {"temperature_K": 600}, "method": {"name": "the phonons' Boltzmann equation with three-phonon, four-phonon and isotope scattering, and wave-like tunnelling between branches, on forces from r²SCAN", "program": "The DFT code, phono3py 4.13 and FourPhonon 1.3, with our own scripts for the force constants", "known_error": "In our test of r²SCAN near 300 K on 44 crystals that are bonded in three dimensions, it lay typically 13% above single crystals' measured values and 50% above polycrystals', and one in ten was off by a factor of 2."}, "notes": ["The crystal is taken as perfectly ordered, and any mixing of its elements on one kind of site, as in a solid solution, would usually lower the conductivity, and greatly if their masses differ widely.", "The conductivity is a mean over directions, for the perfect lattice as it is at 0 K, whether or not that survives to this temperature.", "The force constants were fitted to the forces in 70 randomly displaced supercells, with Born charges found by perturbation theory with r²SCAN.", "The strongest bonds set the cubic forces' share, which says little of a loosely held atom.", "The carriers' medians are weighted by the heat that each mode carries, and that of the free path needn't be the product of the other two. These medians follow whichever modes still carry the heat, so more scattering can raise them.", "Branches are counted from the lowest at each wavevector.", "The phonons' mesh has 315 wavevectors, and a listed mode's share of the heat is that of all its equivalent wavevectors together. The modes nearest Γ also stand for the longer waves that the mesh misses, so their shares, and those of the lowest frequencies, depend on the mesh.", "Tunnelling between branches is in the conductivity, and is left out of the shares of the heat and of the medians.", "An element's sites are numbered in the order in which the structure lists them.", "Wavevectors q are in the reciprocal axes of the conventional cell.", "The values leave out spin–orbit coupling.", "The remaining notes are on the crystal's structure and ground state.", "The gap in r²SCAN is typically 20 to 30% too narrow, by our tests."], "values": {"conductivity_W_per_m_K": 4.1, "conductivity_by_axis_W_per_m_K": {"a": 4.0, "b": 3.9, "c": 4.1}, "principal_conductivities_W_per_m_K": [3.9, 4.0, 4.5], "isotopically_pure_conductivity_W_per_m_K": 4.1, "conductivity_in_100_nm_grains_W_per_m_K": 3.4, "conductivity_by_axis_within_one_100_nm_grain_W_per_m_K": {"a": 3.4, "b": 3.3, "c": 3.4}, "frequency_below_which_heat_is_carried_in_100_nm_grains_cm-1": {"50%": 99, "90%": 448}, "percent_of_heat_by_the_lowest_three_branches_in_100_nm_grains": 65, "lattice_thermal_diffusivity_mm2_per_s": 1.2, "isochoric_heat_capacity_MJ_per_m3_K": 3.47, "heat_carriers": {"median_free_path_nm": 20, "median_speed_km_per_s": 4.2, "median_lifetime_ps": 3.9, "percent_of_heat_capacity_that_carries_half_the_heat": 0.5}, "frequency_below_which_heat_is_carried_cm-1": {"50%": 89, "90%": 379}, "percent_of_heat_by_frequency_cm-1": {"0 to 100": 59, "100 to 200": 22, "200 to 300": 6, "300 to 400": 3, "400 to 500": 3, "500 to 600": 3, "over 600": 3}, "percent_of_heat_by_branch": {"1": 20, "2": 26, "3": 26, "4": 2, "5": 3, "6": 1, "7 to 60": 22}, "modes_that_carry_the_most_heat": [{"branch": 3, "at": "q = (1/9, 0, 0)", "equivalent_wavevectors": 2, "frequency_cm-1": 69, "speed_km_per_s": 7.9, "lifetime_ps": 10, "percent_of_heat": 4.0}, {"branch": 3, "at": "q = (1/9, 0, −1/5)", "equivalent_wavevectors": 2, "frequency_cm-1": 65, "speed_km_per_s": 7.9, "lifetime_ps": 8.6, "percent_of_heat": 3.2}, {"branch": 3, "at": "q = (0, 1/7, 1/5)", "equivalent_wavevectors": 4, "frequency_cm-1": 102, "speed_km_per_s": 7.7, "lifetime_ps": 4.6, "percent_of_heat": 3.1}, {"branch": 3, "at": "q = (0, 1/7, 0)", "equivalent_wavevectors": 2, "frequency_cm-1": 67, "speed_km_per_s": 7.2, "lifetime_ps": 7.6, "percent_of_heat": 3.0}, {"branch": 2, "at": "q = (0, 1/7, 0)", "equivalent_wavevectors": 2, "frequency_cm-1": 46, "speed_km_per_s": 5.1, "lifetime_ps": 14, "percent_of_heat": 2.7}, {"branch": 3, "at": "q = (1/9, 1/7, 0)", "equivalent_wavevectors": 4, "frequency_cm-1": 97, "speed_km_per_s": 7.4, "lifetime_ps": 3.8, "percent_of_heat": 2.4}, {"branch": 3, "at": "q = (1/9, 1/7, −1/5)", "equivalent_wavevectors": 4, "frequency_cm-1": 91, "speed_km_per_s": 7.2, "lifetime_ps": 3.9, "percent_of_heat": 2.4}, {"branch": 3, "at": "q = (0, 0, 1/5)", "equivalent_wavevectors": 2, "frequency_cm-1": 68, "speed_km_per_s": 7.6, "lifetime_ps": 6.1, "percent_of_heat": 2.3}], "heat_capacity_weighted_anharmonic_linewidth_percent_of_frequency": 3.9, "cubic_forces_at_classical_thermal_displacements_percent_of_harmonic": 19, "four_phonon_percent_of_heat_carrying_phonons_scattering": 12, "tunnelling_percent_of_conductivity": 21}, "structure": {"cell": {"a": 5.354, "b": 5.417, "c": 9.285, "beta": 125.07}, "sites": [["Ca", "4e", 0.2407, 0.0394, 0.7493], ["Al", "2a", 0, 0, 0], ["Sb", "2d", 0.5, 0, 0.5], ["O", "4e", 0.1662, 0.2148, 0.4601], ["O", "4e", 0.2464, 0.7075, 0.4603], ["O", "4e", 0.322, 0.0185, 0.2457]], "relaxed_in": "r²SCAN", "starting_structure": "a calculated one from the Alexandria database"}, "ground_state": {"method": "r²SCAN", "program": "dft", "energy_above_hull_meV_per_atom": 0, "magnetic_order": "none"}, "notes_on_the_results": {"notes": ["The direction of the lowest principal value lies along b.", "The conductivity would be 12% higher without four-phonon scattering, and unchanged in the relaxation-time approximation.", "Our own correction for the longest sound waves, which phono3py's mesh samples poorly, gives 14% of the conductivity.", "The grains' walls are taken to scatter every phonon. The conductivity in grains includes 0.86 W/(m K) of tunnelling, which was calculated again with the walls' scattering added to the modes' widths. The values by axis within one grain include tunnelling.", "Tunnelling isn't calculated again for the mean values without four-phonon scattering and with one isotope of each element, but is held at 0.86 W/(m K).", "By the fitted force constants, the lowest optical mode at Γ is 132 cm⁻¹, with 46% of its kinetic energy on Sb, 31% on Ca and 22% on O (13% on O1); and the lowest mode of the waves that double the cell, at q = (0, 0, 1/2), is 96 cm⁻¹, moving the atoms mostly along a, with 42% of its kinetic energy on Sb, 27% on O (11% on O1 and 10% on O2) and 25% on Ca. A mode can be low because its atoms are heavy, so these shares needn't show which atom is held most loosely.", "A separate calculation of its harmonic spectrum, by frozen waves, found no imaginary mode at its own wavevectors."]}, "run_times": {"this_property": ["Drawing of randomly displaced supercells: 3 s on 4 vCPUs (AMD EPYC).", "r²SCAN single point, 70 runs: from 7 s (60 atoms, 2×2×2 k-mesh) to 19 s (100 atoms, 2×2×2 k-mesh) on 16 vCPUs (AMD EPYC), summing to 14 min.", "r²SCAN single point, 4 runs (60 atoms, 6 k-points): 19 to 21 s each on 4 vCPUs (AMD EPYC), summing to 80 s.", "r²SCAN DFPT permittivity and Born charges with their ground state (20 atoms, 36 k-points, further k-points of its own for the field's response): 18 s on 16 vCPUs (AMD EPYC).", "phono3py and FourPhonon, phonon Boltzmann transport with three-phonon scattering and randomly sampled four-phonon processes, after a fit of force constants to given forces (20 atoms, 315 three-phonon q-points): 5.7 min on 16 vCPUs (AMD EPYC).", "Together these used 5.3 vCPU-hours."]}}